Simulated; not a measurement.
{"formula": "BiThNTe2", "space_group": "P4/nmm", "property": "relaxed structure and formation energy", "method": {"name": "r²SCAN+rVV10", "program": "our DFT code", "known_error": "On layered crystals in our tests, it missed measured formation enthalpies by 0.08 eV per atom and volumes by 1.9% on average. Its competing phases and elements may have used any of our builds. Put on one zero, their energies agreed within 0.13 meV per atom in nine of ten, but about one magnetic run in fifty ended in another state."}, "notes": ["A learned potential took the relaxation's first steps, and DFT finished it. No distortion of lower symmetry was looked for, except any that an order of spins or orbitals brings, so the crystal may be unstable against one.", "The hull is built from a list of measured and predicted phases of these elements, in the same method. Most of those were relaxed by a learned potential and then loosely by DFT, which in a few left the potential's cell as it was.", "In our tests the cohesive energies of Th to Cm missed by up to 1 eV per atom.", "Without spin–orbit coupling, which lowers free atoms of Tl, Pb, Bi and Po, the cohesive energy is too high.", "A label such as Te1 counts that element's sites, in the structure's order.", "Our list of phases has no other structure of this formula, so none was compared.", "Thorium has no stable isotope, so this crystal is radioactive.", "Without spin–orbit coupling, the gap in r²SCAN+rVV10 of a compound of Pb, Bi or Po can be far wider than the real one, as it is in PbTe and Bi₂Te₃.", "With spin–orbit coupling a gap in r²SCAN+rVV10 is usually too narrow, so it needn't be nearer the real one than the gap without."], "caution": "Some of these results are doubtful; see the notes after them.", "values": {"formation_energy_eV_per_atom": -1.124, "energy_above_hull_meV_per_atom": 67, "cohesive_energy_eV_per_atom": 4.86, "band_gap_eV": 0.39, "gap_is_direct": false, "least_direct_gap_eV": 0.72, "density_g_per_cm3": 8.2, "volume_Å3_per_atom": 28.77, "magnetic_order": "none", "formation_energy_with_spin_orbit_eV_per_atom": -1.091, "band_gap_with_spin_orbit_eV": 0.0, "states_at_fermi_level_with_spin_orbit_per_eV_per_atom": 0.05, "dimensions_of_bonding": 2, "is_polar": false, "nearest_neighbours_Å": {"Th–N": 2.39, "Bi–Te": 2.86}, "neighbours": {"Bi": "6 Te (1 at 2.86, 4 at 3.09 and 1 at 3.72 Å) [BiTe₅ square pyramid]", "Th": "4 N at 2.39 Å and 4 Te at 3.50 Å [1 more Te at 4.01 Å]", "N": "4 Th at 2.39 Å", "Te1": "1 Bi at 2.86 Å and 4 Th at 3.50 Å", "Te2": "5 Bi (4 at 3.09 and 1 at 3.72 Å)"}, "shortest_distances_of_other_pairs_Å": {"Th–Th": 3.71}, "lowest_mixture_of_other_formulas": [{"formula": "Bi2Te3", "space_group": "R-3m", "share_of_atoms": 0.5, "formation_energy_eV_per_atom": -0.268, "structure_is_from": "the Materials Project"}, {"formula": "Th2N2Te", "space_group": "I4/mmm", "share_of_atoms": 0.5, "formation_energy_eV_per_atom": -2.115, "structure_is_from": "the Materials Project"}], "energy_above_that_mixture_meV_per_atom": 67}, "structure": {"origin_choice": 2, "cell": {"a": 4.238, "c": 16.017}, "sites": [["Bi", "2c", 0.25, 0.25, 0.3604], ["Th", "2c", 0.25, 0.25, 0.9315], ["N", "2a", 0.75, 0.25, 0], ["Te", "2c", 0.25, 0.25, 0.1818], ["Te", "2c", 0.25, 0.25, 0.5929]], "relaxed_in": "r²SCAN+rVV10", "before_relaxation": {"source": "a calculated one from the Alexandria database", "space_group": "P4/nmm", "origin_choice": 2, "cell": {"a": 4.252, "c": 16.375}, "sites": [["Bi", "2c", 0.25, 0.25, 0.3568], ["Th", "2c", 0.25, 0.25, 0.9329], ["N", "2a", 0.75, 0.25, 0], ["Te", "2c", 0.25, 0.25, 0.1795], ["Te", "2c", 0.25, 0.25, 0.5907]]}}, "notes_on_the_results": {"notes": ["The values with spin–orbit coupling rest on a further run, with no atom moved. All the others leave it out. In our tests on ThN and ThTe, the coupling raised the formation energy by 0.01 eV per atom in our DFT code, but by 0.06 and 0.03 in VASP. The states at the Fermi level that it has with the coupling are averaged over about 0.1 eV.", "With a gap as narrow as this crystal's, r²SCAN+rVV10 can put the wrong valley lowest, as it does in Ge.", "Through its 6 Te, Bi shares edges with 8 Bi, and corners with 4 Bi (Bi–Te–Bi 152°) and 4 Th. Through its 4 N and 4 Te, Th shares faces with 4 Th, edges with 4 Th, and corners with 4 Bi and 4 Th.", "The strongest bonds, judged by their lengths, form layers, and the shortest contact between those is Bi–Te at 3.72 Å.", "The formation energy is relative to rhombohedral Bi, fcc Th, N₂ molecules and trigonal Te.", "No moments survive from a start with parallel spins.", "The band gap is indirect, from Γ to a point near k = (0.48, 0, 0.49). The least direct gap lies at a point near k = (0.46, 0, 0.47). Here k is in the reciprocal axes of the conventional cell.", "With spin–orbit coupling it has no gap, as the valence and conduction bands overlap by at least 0.10 eV."]}, "run_times": {"relaxation_and_ground_state": ["The learned potential PET-MAD, first guess at the structure, which DFT may not use (10 atoms): 10 s on 4 vCPUs (Intel Xeon).", "Our DFT code, r²SCAN+rVV10 single point, 3 runs (10 atoms): from 13 s (36 k-points) to 26 s (256 k-points) on 4 vCPUs (Intel Xeon), summing to 56 s.", "Our DFT code, r²SCAN+rVV10 relaxation (10 atoms, 64 k-points, 8 steps): 36 s on 4 vCPUs (Intel Xeon).", "Our DFT code, r²SCAN+rVV10 relaxation (10 atoms, 243 k-points, 6 steps): 12 s on 16 vCPUs (Intel Xeon).", "Our DFT code, r²SCAN+rVV10 single point with band energies (10 atoms, 72 k-points, bands at 63 k-points): 17 s on 16 vCPUs (Intel Xeon).", "Our DFT code, r²SCAN+rVV10 single point with band energies, 3 runs (10 atoms, 72 k-points): from 19 s (bands at 18 k-points) to 28 s (bands at 41 k-points) on 4 vCPUs (Intel Xeon), summing to 69 s.", "Our DFT code, r²SCAN+rVV10+SOC single point with band energies (10 atoms, 36 k-points, bands at 14 k-points): 12 s on 16 vCPUs (Intel Xeon).", "Our DFT code, r²SCAN+rVV10+SOC single point with density of states (10 atoms, 98 k-points, 784-point k-mesh for the density of states): 42 s on 16 vCPUs (Intel Xeon).", "Together these used 34 vCPU-minutes."]}}